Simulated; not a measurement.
{"formula": "Cs3Gd2Cl9", "space_group": "P-3m1", "property": "magnetic ground state among collinear orders", "method": {"name": "r²SCAN+rVV10", "program": "dft", "known_error": "On compounds whose moments are Gd's in our tests, it told rightly whether a magnet has a net moment or is an antiferromagnet in 74 of 88, and gave a net moment to 14 of the 68 antiferromagnets. Its competing phases and elements may have used any of our builds. Put on one zero, their energies agreed within 0.13 meV per atom in nine of ten, but about one magnetic run in fifty ended in another state."}, "notes": ["The moments are spins alone, and a site's is that within a sphere whose radius is about 0.4 of its atom's shortest bond.", "The gap of a halide in r²SCAN+rVV10 is typically 25 to 35% too narrow, by our tests."], "caution": "Some of these results are doubtful; see the notes after them.", "structure": {"cell": {"a": 7.467, "c": 9.326}, "sites": [["Cs", "1a", 0, 0, 0], ["Cs", "2d", "1/3", "2/3", 0.3529], ["Gd", "2d", "1/3", "2/3", 0.816], ["Cl", "3e", 0.5, 0, 0], ["Cl", "6i", 0.1644, 0.8356, 0.6723]], "relaxed_in": "r²SCAN+rVV10", "starting_structure": "a calculated one from the Open Quantum Materials Database"}, "values": {"magnetic_order": "antiferromagnetic", "kind_of_order_is_decided_in_this_method": false, "net_moment_μB_per_formula_unit": 0.0, "site_moments_μB": {"Gd": [6.93, -6.93]}, "list_of_orders": [{"order": "the ground state's order (spins opposed in all of the Gd–Gd pairs at 5.51 Å and all at 7.30 Å)", "energy_meV_per_magnetic_atom": -0.4}, {"order": "spins opposed in all of the Gd–Gd pairs at 5.51 Å and none at 7.30 Å", "energy_meV_per_magnetic_atom": -0.4}, {"order": "spins opposed in 2/3 of the Gd–Gd pairs at 5.51 Å and 2/3 at 7.30 Å", "energy_meV_per_magnetic_atom": -0.3}, {"order": "spins opposed in 2/3 of the Gd–Gd pairs at 5.51 Å and 1/3 at 7.30 Å", "energy_meV_per_magnetic_atom": -0.3}, {"order": "parallel spins", "energy_meV_per_magnetic_atom": 0}]}, "ground_state": {"method": "r²SCAN+rVV10", "program": "dft", "energy_above_hull_meV_per_atom": 17}, "notes_on_the_results": {"notes": ["By their coarse meshes of k-points, the list's energies can be several meV off.", "The lowest orders that were compared lie within 1 meV per magnetic atom of each other, so in this method the crystal would order only below about 10 K, if at all, unless other pairs of spins couple more strongly.", "Another structure of this formula, one built by analogy with a form of Cs₃Y₂Cl₉, in space group R-3c, lies 16 meV per atom below the crystal.", "The magnetic order is undecided, since the lowest states are too close to rank with confidence. One of them has a net moment of 14.0 μB per formula unit, and the values are for another. Spins are opposed in all of the Gd–Gd pairs at 5.51 Å and in all at 7.30 Å. The spins form alternating (001) layers, 3.4 to 5.9 Å apart. The pairs that Cl bridges at over 140° are Gd–Cl–Gd at 5.51 Å (180°), all opposed.", "This is the lowest state found from eight collinear starts. The list's distances and energies, per Gd, are from rougher runs with fewer k-points, on the structure relaxed from parallel spins. With the full k-points, and relaxed only where that promised a gain, this state lies 0.4 meV per Gd below parallel spins. Relaxing this order promised next to no gain, so its structure is the one to which the parallel start relaxed. The list leaves out further states, from −0.2 up."]}}